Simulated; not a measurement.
{"formula": "Ag5GaBr8", "space_group": "I-4m2", "property": "electric field gradients and quadrupole couplings", "method": {"name": "r²SCAN+rVV10", "program": "dft", "known_error": "In our tests on 74 crystals, 83 quadrupole couplings of various elements lay typically 10% from the measured ones, and within 25% four times in five, though small ones can be far off."}, "notes": ["The gradients are for atoms at rest. Vzz is the tensor's principal value of largest size. A coupling is the size of eQVzz/h, for the isotope's tabulated quadrupole moment Q (Stone, IAEA, INDC(NDS)-0833, 2021). A site's number counts its element's sites in the structure's order.", "The remaining notes are on the crystal's structure and ground state.", "r²SCAN+rVV10 puts Cu's and Ag's filled d levels too high, so such a compound's gap is typically 1 to 2 eV too narrow, and can close."], "values": {"sites": {"Ag1": {"Vzz_1e21_V_per_m2": 4.91, "asymmetry": 0.0}, "Ag2": {"Vzz_1e21_V_per_m2": -10.8, "asymmetry": 0.57}, "Ga": {"Vzz_1e21_V_per_m2": 2.31, "asymmetry": 0.0, "isotope": "69Ga", "quadrupole_coupling_size_MHz": 9.56, "highest_NQR_line_MHz": 4.78}, "Br1": {"Vzz_1e21_V_per_m2": 34.0, "asymmetry": 0.3, "Vzz_axis": "towards a neighbouring Ga", "isotope": "79Br", "quadrupole_coupling_size_MHz": 253, "highest_NQR_line_MHz": 129}, "Br2": {"Vzz_1e21_V_per_m2": 20.3, "asymmetry": 0.37, "Vzz_axis": "at 37° to its shortest bond (to Ag)", "isotope": "79Br", "quadrupole_coupling_size_MHz": 151, "highest_NQR_line_MHz": 77.3}}}, "structure": {"cell": {"a": 8.299, "c": 12.743}, "sites": [["Ag", "2a", 0, 0, 0], ["Ag", "8h", 0.3192, 0.8192, 0.25], ["Ga", "2c", 0, 0.5, 0.25], ["Br", "8i", 0.2585, 0, 0.6532], ["Br", "8i", 0.2864, 0, 0.0868]], "relaxed_in": "r²SCAN+rVV10", "starting_structure": "a calculated one from the Alexandria database"}, "ground_state": {"method": "r²SCAN+rVV10", "program": "dft", "energy_above_hull_meV_per_atom": 78, "magnetic_order": "none"}, "notes_on_the_results": {"notes": ["By Löwdin's projections, Br1's p orbital along the axis of Vzz holds 1.57 electrons, and the two across it 1.89 each on average; Br2's p orbital along the axis of Vzz holds 1.74 electrons, and the two across it 1.88 each on average. These counts move charge from anions to cations, so they compare only between sites with like neighbours, and to about 0.03 electron. In our tests such counts followed large changes of a gradient, but not always those of about 10%."]}, "run_times": {"this_property": ["r²SCAN+rVV10 single point with electric field gradients (14 atoms, 5×5×5 k-mesh): 57 s on 4 vCPUs (Intel Xeon).", "r²SCAN+rVV10 single point (14 atoms, 5×5×5 k-mesh): 63 s on 4 vCPUs (Intel Xeon).", "Together these used 8.0 vCPU-minutes."]}}